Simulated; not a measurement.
{"formula": "CrNbN", "space_group": "P4/nmm", "property": "electron–phonon coupling and superconductivity", "method": {"name": "An attempt at harmonic phonons and their coupling to the electrons by linear response in r²SCAN, without spin–orbit coupling, and then at the isotropic Eliashberg equations, with an assumed μ* of 0.13, the conventional value (arXiv:cond-mat/9604124), which we take at the phonons' root mean square energy", "program": "dft", "known_error": "In our tests on 39 superconductors it gave 0.3 to 5.5 times the measured transition temperature, and typically 1.3 times, on 20 its λ was typically 1.5 times the value inferred from experiment, and a few metals that hardly superconduct, or don't, got transitions of up to 12 K."}, "notes": ["In our test, V and two compounds of Ni got three to five times their measured transitions, and other crystals that are rich in V, Cr or Ni may too.", "The remaining notes are on the crystal's structure and ground state.", "r²SCAN can give a metal moments that are too large, or that the real one lacks, and can choose the wrong order.", "r²SCAN puts the magnetic metals Cr, Fe and Co too low in energy beside many of their compounds, so this crystal's energy above the hull may be too high."], "caution": "Some of these results are doubtful; see the notes after them.", "values": {"electron_phonon_coupling_lambda": null, "superconducting_temperature_K": null}, "structure": {"origin_choice": 2, "cell": {"a": 3.027, "c": 7.405}, "sites": [["Cr", "2c", 0.25, 0.25, 0.0895], ["Nb", "2c", 0.25, 0.25, 0.6745], ["N", "2c", 0.25, 0.25, 0.3636]], "relaxed_in": "r²SCAN", "starting_structure": "a measured one from the Crystallography Open Database"}, "ground_state": {"method": "r²SCAN", "program": "dft", "energy_above_hull_meV_per_atom": 70, "magnetic_order": "antiferromagnetic"}, "notes_on_the_results": {"notes": ["No value is given. The ground state has moments, which a run in PBEsol didn't keep, and this calculation is of the crystal without them.", "The run's numbers follow all the same. They may be far off.", "The DFT code relaxed the crystal again in r²SCAN, where its volume is 1.8% smaller. Linear response gave its harmonic phonons and their coupling to the electrons, on a mesh that stands for a supercell 11 Å wide. The electrons' smearing of 0.4 eV, with which the phonons were calculated, can hide a weak charge-density wave. For the sums over the Fermi surface, the phonons and their coupling were interpolated onto a much denser mesh.", "Coupling: λ = 0.41, with 0.38 states per eV per atom at r²SCAN's Fermi level. The phonons that couple have a logarithmic mean of 30.3 meV and a root mean square of 37.1 meV, so λ⟨ω²⟩ = 568 meV². That product goes inversely as the mass of the atoms that move, so it weighs light atoms most, and compares the strength of scattering only between crystals of like masses. The highest phonon is 79.9 meV.", "Phonons under 29.5 meV give half of λ. By wavevector, the 39% of the zone that couples most strongly gives half. The three lowest of the 18 branches give 26%. By the atoms that move, Cr gives 0.16, Nb gives 0.19 and N gives 0.06.", "Transition: the isotropic Eliashberg equations give 0.70 K with an assumed repulsion of μ* = 0.13 at the phonons' root mean square energy, 1.6 K with 0.10 and 0.25 K with 0.16. McMillan's formula gives 0.80 K, and Allen and Dynes's 0.81 K.", "The anisotropic equations, which let the gap vary over the Fermi surface as it can in a clean crystal, and follow the density of states away from the Fermi level, give 5.3 K. At a quarter of that temperature, the middle 90% of the states at the Fermi level have gaps of 0.06 to 0.89 meV, a spread of 295% of their mean. They fall into two groups, with about 75% of the states near 0.10 and the rest near 0.83 meV.", "The coupling makes the electrons 1 + λ = 1.41 times as heavy, and with that their heat capacity over the temperature is γ = 3.76 mJ/(mol K²) per formula unit. The bands alone give a plasma energy of E = 5.8 eV and a Fermi speed of v = 0.61 × 10⁶ m/s, in the mean over directions. Without defects, the London penetration depth is then ħc√(1 + λ)/E = 40 nm. Mitrović's fit gives a superconducting gap of Δ = 0.107 meV for the isotropic transition, and so a coherence length of ħv/(πΔ(1 + λ)) = 851 nm. The isotropic gap and coherence length may be far off in a crystal with two groups of gaps.", "With an eighth of the points on the mesh for the Fermi surface, λ comes out within 1%, and the transition within 0.1 K. The full mesh's density of states is within 3% of the converged one. The phonons' own mesh wasn't refined. At q = (0, 0, 0.5), q = (0.5, 0, 0.5) and q = (0.5, 0.5, 0.5) in the reciprocal axes of the cell that is given, where a distortion would double the primitive cell, the phonons are merely interpolated, so an instability there could be missed."]}, "run_times": {"this_property": ["r²SCAN single point, 2 runs (6 atoms): 7 s (128 k-points) and 14 s (1,280 k-points) on 4 vCPUs (Intel Xeon).", "r²SCAN relaxation (6 atoms, 576 k-points, 6 steps): 15 s on 4 vCPUs (Intel Xeon).", "r²SCAN DFPT electron–phonon coupling with its ground state, Boltzmann resistivity and Eliashberg equations (6 atoms, 432 k-points, 16-point q-mesh, 8,192-point fine k- and q-mesh): 12 min on 16 vCPUs (AMD EPYC).", "Together these used 3.2 vCPU-hours."]}}